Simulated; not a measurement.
{"formula": "Fe2Al", "space_group": "Immm", "property": "magnetocrystalline anisotropy and orbital moments", "method": {"name": "r²SCAN with spin–orbit coupling, in the projected form, by second variation, summed by tetrahedra", "program": "dft", "known_error": "On 20 ferromagnetic metals in our tests, given their measured structures and orders, it had the measured easy direction for 16 and the anisotropy constant within a factor of two for 10, but another order can reverse its sign. r²SCAN has no unique form for spins that can tilt. On 60 random magnets with small cells, in the DFT code but with smearing, older PAW data and coarser k-meshes, the spin–orbit part in its multicollinear form, which we trust less, differed from the projected form's by a median of 21%, and had the other sign for 6. In the projected form, second variation came within 10% of self-consistent runs for 56 of the 58 of those that had both."}, "notes": ["The anisotropy field is 2K/M, the magnetic hardness is √(K/μ₀M²), and the bound on the energy product is for a coercivity as large as that field.", "The anisotropy is for 0 K, and includes the dipolar energy. We haven't tested the orbital moments against measurements.", "The remaining notes are on the crystal's structure and ground state.", "r²SCAN puts the magnetic metals Cr, Fe and Co too low in energy beside many of their compounds, so one that has been made can seem unstable, most of all where that element is among its competing phases.", "r²SCAN can give a metal moments that are too large, or that the real one lacks, and can choose the wrong order."], "caution": "The crystal's structure or ground state is in some doubt; see the notes after the results.", "structure": {"cell": {"a": 2.558, "b": 3.805, "c": 7.673}, "sites": [["Fe", "4i", 0, 0, 0.3361], ["Al", "2a", 0, 0, 0]], "relaxed_in": "r²SCAN", "starting_structure": "a calculated one from the Alexandria database"}, "values": {"anisotropy_constant_MJ_per_m3": 0.55, "anisotropy_energy_meV_per_magnetic_atom": 0.064, "easy_axis": "c", "hard_axis": "b", "direction_is_clear_of_the_k_point_error": true, "anisotropy_field_T": 0.89, "magnetic_hardness_parameter": 0.53, "bound_on_the_energy_product_kJ_per_m3": 477, "spin_magnetisation_T": 1.55, "orbital_moments_μB": {"spins along c": {"Fe": 0.069, "Al": -0.002}, "spins along a": {"Fe": 0.059, "Al": -0.004}}}, "ground_state": {"method": "r²SCAN", "program": "dft", "energy_above_hull_meV_per_atom": 81, "magnetic_order": "ferromagnetic"}, "notes_on_the_results": {"notes": ["Spin–orbit coupling is added to the collinear state by second variation. In r²SCAN the spin moments within atomic spheres are Fe 2.64, Al −0.10 μB.", "The easiest direction is c. Spins along a cost 0.064 meV per magnetic atom more, and along b, the hardest, 0.123. The barrier between the first two is K = 0.55 MJ/m³, to within about 0.04 from the k-points and how they are summed.", "In meV per magnetic atom, the energy along a less that along c is made of +0.077 from spin–orbit coupling in second variation with smearing, +0.009 from removing the smearing and −0.023 from the dipolar fields between the atoms (without a sample's shape). Half the change in each element's spin–orbit energy is Fe +0.076, Al +0.001. That splits what two elements cause together equally between them, and would add up to the first part if second order were exact.", "Orbital moments are means over a site's atoms, projected on orthogonalised (Löwdin) atomic orbitals, in second variation, and positive where parallel to the atom's spin.", "The dipolar part is summed over the spin density of the run without spin–orbit coupling. It leaves out each atom's field on itself, taking an atom to be all the points that lie nearest to it. With touching spheres as the atoms, it would be −0.022 meV per magnetic atom, in place of −0.023.", "In its projected form, r²SCAN sees the spin density only along the direction that is being tested, so a tilt of the spins away from that direction has no exchange field.", "The finest k-mesh has 8,192 points. The directions' energies are summed on it by tetrahedra, which have no smearing but converge more slowly with the k-mesh. The density, the spin and orbital moments and the elements' shares have a Gaussian smearing of 0.1 eV. The PAW data and the cutoff, of 561 eV, are the defaults of the DFT code.", "The remaining notes are on the crystal's structure and ground state.", "Started from a learned potential's guess instead, DFT relaxes the crystal into another form, with space group I4/mmm and 12.40 Å³ per atom, which is 54 meV per atom lower.", "The crystal lies 81 meV per atom above another structure of this formula, one from Alexandria in space group P-3m1."]}, "run_times": {"this_property": ["r²SCAN single point (3 atoms, 1,024 k-points, spin-polarised): 8 s on 4 vCPUs (Intel Xeon).", "NumPy and SciPy, dipolar sum over the spin density: 1 s on 4 vCPUs (Intel Xeon).", "r²SCAN single point with force-theorem magnetic anisotropy, continued from the converged state (3 atoms, 1,024 k-points, 8,192-point k-mesh for the non-self-consistent bands, spin-polarised): 62 s on 4 vCPUs (Intel Xeon).", "Together these used 4.7 vCPU-minutes."]}}